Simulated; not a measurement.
{"formula": "MgRhAl3", "space_group": "Pnma", "property": "Bader charges", "method": {"name": "r²SCAN, with Bader's analysis of the density", "program": "our DFT code", "known_error": "In our tests on over 100 crystals, our DFT code's and VASP's mean charges of an element differed by 0.01 e in the median, and by about 0.3 e at most, in perchlorates, where our DFT code's match a calculation with all the electrons."}, "notes": ["Sites are numbered by element in the order of the structure's list, and are given only where an element's atoms differ by 0.05 e or more.", "A Bader charge is not an oxidation state: in a salt it's usually smaller, and in an alloy it also counts how the atoms share the space.", "Our own script averages the atoms' charges, and gives any maximum of the density on a bond between two like atoms of a non-metal or metalloid to those atoms.", "Electrons between the atoms, as in an electride, count as an atom's unless the density has a maximum there."], "values": {"mean_charges_e": {"Mg": 1.52, "Rh": -4.23, "Al": 0.9}, "charges_of_unlike_sites_e": {"Al1": 1.33, "Al2": 0.56, "Al3": 0.82}, "mean_basin_volumes_Å3": {"Mg": 7.2, "Rh": 35.8, "Al": 14.1}}, "structure": {"cell": {"a": 8.433, "b": 3.677, "c": 10.991}, "sites": [["Mg", "4c", 0.1575, 0.25, 0.0115], ["Rh", "4c", 0.1548, 0.25, 0.6307], ["Al", "4c", 0.0444, 0.25, 0.4142], ["Al", "4c", 0.318, 0.25, 0.2829], ["Al", "4c", 0.4313, 0.25, 0.717]], "relaxed_in": "r²SCAN", "starting_structure": "a calculated one from the Alexandria database"}, "ground_state": {"method": "r²SCAN", "program": "our DFT code", "energy_above_hull_meV_per_atom": 87, "magnetic_order": "none"}, "run_times": {"this_property": ["Our DFT code, r²SCAN single point with Bader charges (20 atoms, 280 k-points): 44 s on 16 vCPUs (Intel Xeon)."]}}